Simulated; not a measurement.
{"formula": "BaLaGaS4", "space_group": "P2_1/m", "property": "band gap under pressure", "method": {"name": "r²SCAN+rVV10, from cells of slightly less and more volume with the shape and atoms relaxed, at 0 K", "program": "dft", "known_error": "In our tests of r²SCAN on nine mostly stiff crystals without moments, the gap's dE/d ln V was on average 1.0 eV from the measured one and its dE/dP 7 meV per GPa, though a soft crystal's error per GPa can be many times that."}, "notes": ["The remaining notes are on the crystal's structure and ground state.", "The gap in r²SCAN+rVV10 is typically 20 to 30% too narrow, by our tests."], "caution": "Some of these results are doubtful; see the notes after them.", "structure": {"cell": {"a": 6.636, "b": 6.661, "c": 8.529, "beta": 108.08}, "sites": [["Ba", "2e", 0.2369, 0.25, 0.4342], ["La", "2e", 0.2712, 0.25, 0.9452], ["Ga", "2e", 0.723, 0.25, 0.8125], ["S", "2e", 0.9171, 0.25, 0.6379], ["S", "2e", 0.9212, 0.25, 0.0805], ["S", "4f", 0.4923, 0.5087, 0.7655]], "relaxed_in": "r²SCAN+rVV10", "starting_structure": "a calculated one from the Alexandria database"}, "values": {"gap_slope_with_pressure_meV_per_GPa": -73.8, "gap_slope_with_log_volume_eV": 3.24, "least_direct_gap_slope_with_log_volume_eV": 3.53, "hydrostatic_bulk_modulus_GPa": 43.8}, "ground_state": {"method": "r²SCAN+rVV10", "program": "dft", "energy_above_hull_meV_per_atom": 4, "band_gap_eV": 1.98, "magnetic_order": "none"}, "notes_on_the_results": {"notes": ["With 2% less and more volume (steps of 0.02 in ln V), and the shape and atoms relaxed, the pressure changes by +0.92 and −0.83 GPa, which is a bulk modulus of 43.8 GPa. Each 1% of volume changes a by 0.36%, b by 0.39% and c by 0.20%, and the angles too.", "The r²SCAN+rVV10 gap changes by −68 meV when squeezed and by +61 meV when stretched, so dE/d ln V is 3.24 eV and dE/dP is −73.8 meV per GPa.", "The least direct gap changes by −76 meV when squeezed and by +66 meV when stretched, so its dE/d ln V is 3.53 eV and its dE/dP is −80.5 meV per GPa.", "In this method a strain lowers the structure's energy, so it is mechanically unstable, and these results are for it with its symmetry kept."]}, "run_times": {"this_property": ["r²SCAN+rVV10 relaxation in a fixed cell, 9 runs (14 atoms, 120 k-points): from 16 s (3 steps) to 33 s (5 steps) on 16 vCPUs (AMD EPYC), summing to 3.1 min.", "r²SCAN+rVV10 single point with band energies, 3 runs (14 atoms, 24 k-points, bands at 51 k-points): 9 to 10 s each on 16 vCPUs (AMD EPYC), summing to 29 s.", "Together these used 58 vCPU-minutes."]}}